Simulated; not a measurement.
{"formula": "Li3Ce2ScSe6", "space_group": "C2/m", "property": "refractive index and optical absorption", "method": {"name": "r²SCAN by independent particles, moved to HSE06's gap, without excitons, local fields, phonons or spin–orbit coupling", "program": "dft", "known_error": "We have no test on magnets, and in our tests on 54 other crystals with direct gaps over 1.2 eV, it missed the refractive index measured below the gap by 3% on average."}, "notes": ["Spin–orbit coupling, which is left out, splits a partly filled f shell, and may change the gap and this spectrum markedly.", "The onsets share the error of HSE06's gap. We have no test on such magnets, and in our tests on 44 magnetic insulators of 3d metals HSE06 missed the measured gap by 0.7 eV on average.", "Coordinates of k are in the reciprocal axes of the conventional cell.", "The remaining notes are on the crystal's structure and ground state.", "r²SCAN leaves the 4f electron of trivalent Ce at the Fermi level, which can make an insulator a metal. A partly filled 4f shell has several states in r²SCAN, and a calculation can end in one that is up to 0.1 eV per atom above the lowest.", "Beside the open 4f shell of trivalent Ce, Eu or Yb, the gap in r²SCAN usually opens at the 4f levels, and was 4 to 8 times too narrow in our tests on five oxides.", "r²SCAN can choose the wrong magnetic order, or give one to a crystal that really has none."], "caution": "Some of these results are doubtful; see the notes after them.", "values": {"refractive_index_at_long_wavelengths": 2.27, "electronic_permittivity": 5.14, "refractive_index_at_589_nm": 2.35, "refractive_index_at_589_nm_by_polarisation": {"perpendicular to the ab plane": 2.27, "along a": 2.39, "along b": 2.39}, "birefringence_at_long_wavelengths": 0.101, "birefringence_at_589_nm": 0.119, "abbe_number": null, "onset_of_direct_absorption_at_1_per_μm_eV": 3.0, "onset_above_band_gap_eV": 0.57, "onset_of_direct_absorption_at_10_per_μm_eV": 4.85, "direct_absorption_at_589_nm_per_μm": 0, "efficiency_of_an_ideal_solar_cell_0.5_μm_thick_by_direct_absorption_percent": 3.2}, "structure": {"cell": {"a": 7.147, "b": 12.445, "c": 6.873, "beta": 109.62}, "sites": [["Li", "2a", 0, 0, 0], ["Li", "4g", 0, 0.3495, 0], ["Ce", "4h", 0, 0.1682, 0.5], ["Sc", "2d", 0, 0.5, 0.5], ["Se", "4i", 0.267, 0, 0.7472], ["Se", "8j", 0.2374, 0.3449, 0.7525]], "relaxed_in": "r²SCAN", "starting_structure": "a calculated one from the Alexandria database"}, "ground_state": {"method": "r²SCAN", "program": "dft", "energy_above_hull_meV_per_atom": 18, "magnetic_order": "antiferromagnetic", "kind_of_order_is_decided_in_this_method": false}, "notes_on_the_results": {"notes": ["Every transition is moved up by 2.16 eV, which makes the least direct gap 2.88 eV, as in HSE06. The band gap in HSE06 is 2.43 eV, and without phonons nothing is absorbed between the two.", "The transition across r²SCAN's least direct gap, at the zone-boundary point k = (0, 1, 0), is weak: its Kane energy 2|p|²/m is 0.01 eV, as a mean over polarisations. The first transition at that point whose mean Kane energy is 1 eV or more lies 2.27 eV higher.", "Some polarisation reaches 1 per μm at 2.96 eV, and at 3.11 eV all of them do, a spread of 0.15 eV. The first polarisation lies at 6° from a and the last at 6° from c, 70° apart.", "Up to 10 eV, the mean ε₂, smoothed by 0.1 eV, has peaks of 0.31 at 3.2 eV, 9.1 at 5.4 eV and 8.3 at 9.0 eV.", "The mean index rises by 0.0698 from 656 to 486 nm, for an Abbe number of 19.4, which doesn't count, since with phonons the crystal would absorb some of that light across its indirect gap.", "Sunlight (AM1.5G) offers 7.1 mA/cm² above the band gap of 2.43 eV, of which a film 500 nm thick on a mirror, with no reflection at its front, absorbs 1.7 by direct transitions. With only the radiative loss of a perfect absorber with that gap, a film's efficiency would be 3.2%. With so indirect a gap a real film also absorbs with a phonon's help, as silicon does, and could be far more efficient. That is as uncertain as the absorption near the edge.", "The shift exceeds the gap that it corrects, so the strength of the absorption near the edge is uncertain. Where that absorption is strong, the index is uncertain too, even at long wavelengths. In a magnet one shift for all transitions is crude, and those within an ion's own shell, which colour many such crystals, are missing. r²SCAN misplaces the f levels of Ce, so the transitions from or to them are unreliable.", "The remaining notes are on the crystal's structure and ground state.", "The magnetic order is undecided, since the lowest states are too close to rank with confidence.", "The gap depends on the order: in r²SCAN and on the same k-points, another state, with a net moment of 2.0 μB per formula unit, has a gap that is 0.10 eV narrower."]}, "run_times": {"this_property": ["HSE06 single point with band energies, 2 runs (12 atoms, 3×3×3 k-mesh, spin-polarised): 4.2 min (bands at 1 k-point) and 7.0 min (bands at 5 k-points) on 16 vCPUs (Intel Xeon).", "r²SCAN single point with independent-particle optics, 2 runs (12 atoms, 135 k-points, spin-polarised): 98 s (1 k-point for the optics, 48 empty bands) and 28 min (83 empty bands, k·p interpolation between the k-points) on 16 vCPUs (Intel Xeon).", "Together these used 11 vCPU-hours."]}}